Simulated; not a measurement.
{"conductor": "NiSi (MnP type)", "space_group": "Pnma", "boundary": "(110) twin boundary", "disorientation_deg": 67, "guest": "W in place of Ni", "series": ["The resistance that guests add to the (110) twin boundary of NiSi (MnP type)", "The resistance that W adds to conductors' grain boundaries"], "method": "Landauer transmission at zero bias between two semi-infinite perfect crystals, from plane-wave PAW DFT in our DFT code, in r²SCAN, PBEsol and LAK (the meta-GGA of Lebeda, Aschebrock and Kümmel), all on one structure. The junction's potential comes from a slab of 138 atoms, with about 15 Å or more of each crystal, k-points that span 38 Å or more, a Gaussian smearing of 0.1 eV and no search for lower electronic states. Each crystal's potential comes from a bulk run of its own. The plane waves fade out smoothly around 480 eV in r²SCAN, 360 eV in PBEsol and 570 eV in LAK. The conductance per area, G, is averaged over the electrons' energies at 300 K, with the atoms at rest, and is summed over 832 inequivalent k-points in r²SCAN, which the program refined. With G₁ and G₂ the perfect crystals' ballistic conductances, the specific resistance is 1/G − (1/G₁ + 1/G₂)/2, a formula that takes the arriving electrons' directions to be randomised. 1 fΩ m² is 10⁻¹⁵ Ω m². Those sizes and methods are of the cell with 2.94 guests per nm². The clean boundary has the same cutoffs, in its own repeat.", "structure_found_by": "The clean boundary is flat, ordered and at 0 K. 999 trials on interatomic potentials, ranked by the learned potential PET-MAD, proposed its forms, at the crystal's own composition. r²SCAN relaxed the best in a periodic bicrystal, whose boundaries are about 13 Å apart, and this is the lowest that ended soundly, or the simplest that ties with it. It was then set between two perfect crystals at r²SCAN's lattice, which were held at the offset of that bicrystal's grains, and r²SCAN relaxed the 18 Å between them again, in a slab with about 7 Å or more of each. At 1.47 guests per nm², a learned potential proposed the guest's sites, r²SCAN relaxed 5 of them, and the lowest sound one was taken. Each denser cell starts from that site in a smaller repeat, with no new search, so it needn't be the lowest form at its coverage, and whether it would form wasn't calculated. Every cell was relaxed as a bicrystal with guests at one of its two boundaries, whose grains could part and slide, and then between perfect crystals as the clean one was. The guests are an ordered array, and not a random one. The dilute guest had no moment over 0.1 μB, so no cell has spin.", "tests": "On 15 ordered grain boundaries in 11 conductors, 25 Å of each crystal in the slab changed the resistance by at most 0.5%. Relaxing a region about 10 Å thicker around each of those boundaries changed its resistance by at most 2%. As a second code, SIESTA with TBtrans repeated 200 of our smaller ordered boundaries in PBEsol, on the same structures and by the same formula. Of those, 95 had a guest, and 183 were drawn at random. It gave no result on 2 more. Our DFT code's whole resistance differed from SIESTA's by a median 1.3%, and by at most 20%. In seven null tests, in which the guest was the host's own atom in a shaken supercell, the resistance came within 1.5% of the clean boundary's, and our margin for a real change is twice that. Without the refined run, what the guests add in the main method moved by a median 0.2% of the clean boundary's resistance, and by at most 3%, in 51 cells of 19 cases. A null test at copper's coherent twin was then 3.6% off, so without that run the margin is 7% at a boundary that reflects under a tenth.", "lab_check": "We found no usable measurement of what a known amount of an impurity adds to a boundary's resistance. On elemental metals' clean boundaries this method missed its lab check, as in earlier studies, since real polycrystals resisted up to several times as much.", "the_dilute_site": {"about": "In r²SCAN, PBEsol and RPBE, on r²SCAN's structures, scaled to each method's lattice, at a fixed length and at 0 K. A negative energy favours the boundary over the guest's lowest such site in the bulk. In 20 tests, twice the area moved such an energy by about 0.04 eV on average (3 to 6% of the mean size), and by 0.2 eV at most. The lab check above isn't of these energies.", "sort": "in place of Ni", "distance_from_the_boundary's_plane_A": 1.23, "segregation_energy_eV": {"r²SCAN": -0.42, "PBEsol": -0.41, "RPBE": -0.4}}, "by_coverage": [{"guests_per_nm2": 1.47, "guests'_spacing_along_their_rows_and_between_those_A": [8.3, 8.2], "doubts": ["Some of these results are doubtful; see the notes after them."], "results": {"r²SCAN": {"specific_resistance_fOhm_m2": 1.57, "conductance_per_fOhm_m2": 0.3099, "perfect_crystal's_ballistic_conductance_per_fOhm_m2": 0.605, "percent_of_channels_reflected": 48.8, "program's_estimate_of_the_k_sum's_error_in_the_conductance_percent": 0.7}, "PBEsol": {"specific_resistance_fOhm_m2": 1.54, "conductance_per_fOhm_m2": 0.3161, "perfect_crystal's_ballistic_conductance_per_fOhm_m2": 0.617, "percent_of_channels_reflected": 48.8, "program's_estimate_of_the_k_sum's_error_in_the_conductance_percent": 0.7}, "LAK": {"specific_resistance_fOhm_m2": 1.59, "conductance_per_fOhm_m2": 0.307, "perfect_crystal's_ballistic_conductance_per_fOhm_m2": 0.599, "percent_of_channels_reflected": 48.8, "program's_estimate_of_the_k_sum's_error_in_the_conductance_percent": 0.7}}, "clean_boundary's_specific_resistance_fOhm_m2": {"r²SCAN": 1.17, "PBEsol": 1.15, "LAK": 1.19}, "added_resistance_fOhm_m2": {"r²SCAN": 0.4, "PBEsol": 0.39, "LAK": 0.4}, "added_as_percent_of_the_clean": {"r²SCAN": 35, "PBEsol": 34, "LAK": 34}, "agreement": "All 3 methods with a value have it raise the resistance, by 34% to 35%.", "in_r²SCAN": {"guest's_neighbours_within_1.25_times_its_shortest_bonds_A": {"Si": [2.4, 2.44, 2.45, 2.46, 2.52, 2.61], "Ni": [2.6, 2.72, 2.73, 2.78, 2.81]}, "widening_over_the_clean_boundary_A": 0.07, "grains'_slide_from_the_start_A": 0.1, "largest_change_in_a_distance_under_3.5_A_from_the_start_A": 0.05, "guest's_Bader_charge_e": 0.21}, "notes_on_the_results": {"doubts": ["In r²SCAN and PBEsol and LAK this cell or the clean one lacks the second, refined self-consistent run, so their difference is less sure."]}}, {"guests_per_nm2": 2.94, "guests'_spacing_along_their_rows_and_between_those_A": [5.6, 6.1], "doubts": ["Some of these results are doubtful; see the notes after them."], "results": {"r²SCAN": {"specific_resistance_fOhm_m2": 1.88, "conductance_per_fOhm_m2": 0.2831, "perfect_crystal's_ballistic_conductance_per_fOhm_m2": 0.605, "percent_of_channels_reflected": 53.2, "program's_estimate_of_the_k_sum's_error_in_the_conductance_percent": 0.8}, "PBEsol": {"specific_resistance_fOhm_m2": 1.84, "conductance_per_fOhm_m2": 0.2888, "perfect_crystal's_ballistic_conductance_per_fOhm_m2": 0.616, "percent_of_channels_reflected": 53.1, "program's_estimate_of_the_k_sum's_error_in_the_conductance_percent": 0.8}, "LAK": {"specific_resistance_fOhm_m2": 1.91, "conductance_per_fOhm_m2": 0.2796, "perfect_crystal's_ballistic_conductance_per_fOhm_m2": 0.599, "percent_of_channels_reflected": 53.4, "program's_estimate_of_the_k_sum's_error_in_the_conductance_percent": 0.9}}, "clean_boundary's_specific_resistance_fOhm_m2": {"r²SCAN": 1.17, "PBEsol": 1.15, "LAK": 1.19}, "added_resistance_fOhm_m2": {"r²SCAN": 0.71, "PBEsol": 0.69, "LAK": 0.72}, "added_as_percent_of_the_clean": {"r²SCAN": 61, "PBEsol": 60, "LAK": 61}, "agreement": "All 3 methods with a value have it raise the resistance, by 60% to 61%.", "in_r²SCAN": {"guest's_neighbours_within_1.25_times_its_shortest_bonds_A": {"Si": [2.41, 2.45, 2.47, 2.47, 2.55, 2.69, 2.93], "Ni": [2.55, 2.73, 2.76, 2.83, 2.83]}, "widening_over_the_clean_boundary_A": 0.16, "grains'_slide_from_the_start_A": 0.34, "largest_change_in_a_distance_under_3.5_A_from_the_start_A": 0.43, "guest's_Bader_charge_e": 0.25}, "notes_on_the_results": {"doubts": ["In r²SCAN and PBEsol and LAK this cell or the clean one lacks the second, refined self-consistent run, so their difference is less sure."]}}], "the_boundary": {"about": "In r²SCAN, for the clean boundary in the periodic bicrystal. A bond joins unlike atoms within 2.94 Å. An atom is disturbed if its neighbours lie, as a root mean square, over a tenth of the shortest bond from their places in either grain.", "lattice_constants_A": [5.111, 3.345, 5.569], "energy_J_m2": 0.647, "excess_volume_A3_per_A2": -0.05, "repeat's_area_A2": 34.0, "the_boundary's_plane_is": "a glide plane", "disturbed_atoms_per_nm2": 35.3, "net_bonds_missing_per_nm2": 0.0, "shortest_distances_A": {"bicrystal": {"Ni–Ni": 2.6, "Ni–Si": 2.25, "Si–Si": 2.5}, "bulk": {"Ni–Ni": 2.64, "Ni–Si": 2.26, "Si–Si": 2.65}}}, "structure_at_2.94_guests_per_nm2": {"guest's_place_among_the_atoms_between_counted_from_0": 22, "repeat_in_the_plane_A": [[5.5689, 0.0, 0.0], [0.0, 6.1081, 0.0]], "lower_crystal": {"fills_the_heights_below_A": 3.457, "vectors_A": [[5.5689, 0.0, 0.0], [0.0, 6.1081, 0.0], [0.0, -1.8314, 2.7987]], "atoms_A": [["Ni", 8.001, 5.073, 5.578], ["Ni", 5.217, 6.23, 8.333], ["Ni", 5.897, 8.369, 9.733], ["Ni", 8.682, 7.212, 6.977], ["Si", 4.629, 5.805, 6.057], ["Si", 7.413, 5.499, 7.854], ["Si", 9.269, 7.637, 9.254], ["Si", 6.485, 7.944, 7.456]]}, "atoms_between_A": [["Si", 3.699, 5.196, 3.662], ["Ni", 0.33, 5.923, 4.13], ["Ni", 3.115, 2.942, 4.172], ["Si", 0.92, 3.675, 4.66], ["Si", 1.849, 1.225, 5.051], ["Ni", 5.216, 1.966, 5.523], ["Ni", 2.429, 5.079, 5.585], ["Si", 4.623, 5.811, 6.045], ["Si", 3.697, 3.368, 6.458], ["Ni", 0.325, 4.111, 6.944], ["Ni", 3.124, 1.124, 6.978], ["Si", 0.942, 1.85, 7.41], ["Si", 1.841, 5.525, 7.858], ["Ni", 5.215, 0.158, 8.29], ["Ni", 2.43, 3.271, 8.393], ["Si", 4.605, 4.033, 8.855], ["Si", 3.713, 1.563, 9.282], ["Ni", 0.32, 2.313, 9.607], ["Ni", 3.101, 5.442, 9.783], ["Si", 0.826, 0.004, 10.277], ["Si", 1.816, 3.784, 10.623], ["Ni", 5.226, 4.346, 11.133], ["W", 2.329, 1.504, 11.425], ["Si", 4.669, 2.221, 11.59], ["Si", 3.995, 5.912, 12.085], ["Ni", 3.194, 3.804, 12.62], ["Ni", 0.323, 0.836, 12.846], ["Si", 0.989, 3.139, 13.085], ["Si", 1.981, 5.591, 13.518], ["Ni", 5.258, 4.805, 13.961], ["Ni", 2.423, 1.714, 14.173], ["Si", 4.576, 0.975, 14.627], ["Si", 3.719, 3.427, 14.923], ["Ni", 0.328, 2.721, 15.405], ["Ni", 3.102, 5.674, 15.567], ["Si", 0.895, 4.952, 15.93], ["Si", 1.806, 1.293, 16.364], ["Ni", 2.435, 3.542, 16.864], ["Ni", 5.208, 0.55, 16.859], ["Si", 4.633, 2.81, 17.333], ["Si", 3.711, 5.23, 17.781], ["Ni", 0.334, 4.507, 18.234], ["Ni", 3.112, 1.393, 18.262], ["Si", 0.924, 0.654, 18.762], ["Si", 1.848, 3.101, 19.142], ["Ni", 5.22, 2.367, 19.623], ["Ni", 2.436, 5.357, 19.684], ["Si", 4.635, 4.62, 20.157], ["Si", 3.707, 0.961, 20.548], ["Ni", 0.334, 0.23, 21.035], ["Ni", 3.115, 3.209, 21.068], ["Si", 0.92, 2.484, 21.546]], "upper_crystal": {"fills_the_heights_above_A": 21.75, "vectors_A": [[-5.5689, 0.0, 0.0], [0.0, -6.1081, 0.0], [0.0, 1.8314, 2.7987]], "atoms_A": [["Ni", 3.114, 5.655, 15.474], ["Ni", 5.899, 4.498, 18.23], ["Ni", 5.218, 2.36, 19.629], ["Ni", 2.434, 3.517, 16.873], ["Si", 6.487, 4.923, 15.953], ["Si", 3.702, 5.23, 17.751], ["Si", 1.846, 3.092, 19.15], ["Si", 4.631, 2.785, 17.352]]}}, "run_times": ["r²SCAN relaxation between two leads, in our DFT code (92 atoms): 12 s on one H200.", "r²SCAN relaxation of a bicrystal and its third vector, in our DFT code (144 atoms): 229 s on 32 vCPUs (Intel Xeon).", "r²SCAN relaxation of a bicrystal and its third vector, in our DFT code (144 atoms): 18 s on one H200.", "r²SCAN relaxation between two leads, in our DFT code (184 atoms): 19 s on one H100.", "r²SCAN transmission in our DFT code, 2 runs (138 to 276 atoms): 144 to 294 s each on one H100.", "PBEsol transmission in our DFT code, 2 runs (138 to 276 atoms): 135 to 230 s each on one H100.", "LAK transmission in our DFT code, 2 runs (138 to 276 atoms): 156 to 758 s each on one H100.", "r²SCAN transmission in our DFT code (138 atoms): 1,313 s on 32 vCPUs (AMD EPYC).", "PBEsol transmission in our DFT code (138 atoms): 1,944 s on 32 vCPUs (Intel Xeon).", "LAK transmission in our DFT code (138 atoms): 4,557 s on 32 vCPUs (Intel Xeon).", "r²SCAN relaxation of a bicrystal and its third vector, in our DFT code, 2 runs (72 atoms): 42 to 93 s each on 16 vCPUs (AMD EPYC).", "r²SCAN relaxation between two leads, in our DFT code (92 atoms): 110 s on 32 vCPUs (AMD EPYC)."]}